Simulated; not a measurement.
{"formula": "Ba2Au3Ge5", "space_group": "Ibam", "property": "Bader charges", "method": {"name": "r²SCAN, with Bader's analysis of the density", "program": "our DFT code", "known_error": "In our tests on over 100 crystals, our DFT code's and VASP's mean charges of an element differed by 0.01 e in the median, and by about 0.3 e at most, in perchlorates, where our DFT code's match a calculation with all the electrons."}, "notes": ["Sites are numbered by element in the order of the structure's list, and are given only where an element's atoms differ by 0.05 e or more.", "A Bader charge is not an oxidation state: in a salt it's usually smaller, and in an alloy it also counts how the atoms share the space.", "Our own script averages the atoms' charges, and gives any maximum of the density on a bond between two like atoms of a non-metal or metalloid to those atoms.", "Electrons between the atoms, as in an electride, count as an atom's unless the density has a maximum there.", "The values leave out spin–orbit coupling."], "structure": {"cell": {"a": 10.513, "b": 13.172, "c": 6.579}, "sites": [["Ba", "8j", 0.2465, 0.3772, 0], ["Au", "4a", 0, 0, 0.25], ["Au", "8j", 0.1208, 0.6292, 0], ["Ge", "4b", 0.5, 0, 0.25], ["Ge", "8g", 0, 0.2454, 0.25], ["Ge", "8j", 0.1283, 0.1253, 0]], "relaxed_in": "r²SCAN", "starting_structure": "a calculated one from the Alexandria database"}, "values": {"mean_charges_e": {"Ba": 1.31, "Au": -0.8, "Ge": -0.04}, "charges_of_unlike_sites_e": {"Au1": -0.68, "Au2": -0.86, "Ge1": 0.05, "Ge2": -0.04, "Ge3": -0.1}, "mean_basin_volumes_Å3": {"Ba": 25.3, "Au": 25.3, "Ge": 20.3}}, "ground_state": {"method": "r²SCAN", "program": "our DFT code", "energy_above_hull_meV_per_atom": 11, "magnetic_order": "none"}, "run_times": {"this_property": ["Our DFT code, r²SCAN single point with Bader charges (20 atoms, 256 k-points): 45 s on 16 vCPUs (AMD EPYC)."]}}